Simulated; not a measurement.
{"formula": "SrCaMgAs2", "space_group": "Cmc2_1", "property": "orbital make-up of the electronic states", "method": {"name": "r²SCAN+rVV10, with Löwdin's projections of the states", "program": "our DFT code", "known_error": "In our tests on 61 crystals, our DFT code and VASP agreed within 0.05 eV on a centre and 1 point on a share nine times in ten, but another choice of orbitals often changes a share by 10 to 60% of itself, and typically moves a centre by 0.1 eV, or by 0.3 for an early metal's d and 0.7 for a metal's p."}, "notes": ["Our DFT code projects the states on free atoms' orbitals, made orthogonal by Löwdin's method, and our own script averages over energy, so counts and shares are approximate.", "A shell's centre is the mean energy of the middle 80% of its filled states, over all its element's atoms, and its marks are the means around their 10% and 90% points. Its count includes its share of the bonds, so a formally empty shell has one too.", "Energies are from the valence-band top, and states are counted down to −17 eV. A shell may have gaps between its marks, so its centre is a mean and needn't be a level. Weight in a distant band can pull a mark far out, and the centre too.", "The shares of the highest filled and the lowest empty state are means over any states that are degenerate with them. Those within 0.3 eV can differ, since a flatter band nearby can outweigh that state.", "The rest of the states lies in shells that aren't named, such as most elements' outer s, or in no orbital, as between the atoms. Most metals' empty p shells aren't projected on, so their neighbours' counts and shares take in part of that weight.", "The empty d shells of Sr and Ca are projected on for the shares, and not for the counts.", "The d shells of Sr and Ca are wide enough to take in part of the neighbours' states, so their weight in the filled states can be too high.", "The remaining notes are on the crystal's structure and ground state.", "The gap in r²SCAN+rVV10 is typically 20 to 30% too narrow, by our tests."], "structure": {"cell": {"a": 4.376, "b": 16.999, "c": 7.066}, "sites": [["Sr", "4a", 0, 0.1994, 0], ["Ca", "4a", 0, 0.0282, 0.309], ["Mg", "4a", 0, 0.404, 0.1455], ["As", "4a", 0, 0.1695, 0.5476], ["As", "4a", 0, 0.4419, 0.519]], "relaxed_in": "r²SCAN+rVV10", "starting_structure": "a calculated one, made by putting other elements into a structure from the Materials Project or the Crystallography Open Database and relaxing it with the learned potential PET-OMat"}, "values": {"filled_shells": {"As 4s": {"electrons_per_atom": 1.8, "centre_eV": -9.85, "lower_mark_eV": -10.2, "upper_mark_eV": -8.7}, "As 4p": {"electrons_per_atom": 5.0, "centre_eV": -1.69, "lower_mark_eV": -3.2, "upper_mark_eV": -0.8}}, "shares_within_0.3_eV_of_the_valence_band_top_percent": {"As 4p": 86, "Ca 3d": 6, "Sr 4d": 5, "the rest": 3}, "shares_within_0.3_eV_of_the_conduction_band_bottom_percent": {"Sr 4d": 44, "Ca 3d": 37, "As 4p": 3, "As 4s": 1, "the rest": 15}, "shares_of_the_highest_filled_state_percent": {"As 4p": 90, "Ca 3d": 6, "Sr 4d": 1, "the rest": 3}, "shares_of_the_lowest_empty_state_percent": {"Sr 4d": 44, "Ca 3d": 38, "As 4p": 1, "As 4s": 1, "the rest": 16}}, "ground_state": {"method": "r²SCAN+rVV10", "program": "our DFT code", "energy_above_hull_meV_per_atom": 0, "magnetic_order": "none"}, "run_times": {"this_property": ["Our DFT code, r²SCAN+rVV10 single point with density of states, 2 runs (10 atoms, 144 k-points, 1,352-point k-mesh for the density of states): 55 to 69 s each on 16 vCPUs (AMD EPYC).", "Of these, the runs added for the analysis of the shells (methods run: r²SCAN+rVV10) used 15 vCPU-minutes.", "Of these, the runs added for the analysis of the band edges (methods run: r²SCAN+rVV10) used 18 vCPU-minutes.", "A calculation may also rest on runs that weren't added for it."]}}